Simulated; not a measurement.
{"formula": "SrZrTeO6", "space_group": "P312", "property": "dielectric response", "method": {"name": "r²SCAN perturbation theory, at 0 K", "program": "dft", "known_error": "In our tests against measurements, in r²SCAN, electronic permittivities under 5, in transition metals' compounds, were typically 10% off (4 crystals), and static ones under 20 were 4% off (85, mostly measured at room temperature)."}, "notes": ["The indices and the reflectance, at normal incidence, hold well below the gap and above the vibrations, and the polarisability is by Clausius and Mossotti's relation. A single permittivity is a mean over directions, and the single index and the reflectance follow from the mean electronic permittivity. The principal indices are listed lowest first, and the birefringence is their spread.", "Tensors have x along a and y in the plane of a and b, and a Born tensor is that of the atom at its site's listed position, with a row for each direction of the field.", "The listed frequencies are harmonic, at Γ and transverse, with each degenerate set given once. Stability away from Γ wasn't calculated.", "The static permittivity is for a cell that keeps its shape, so it leaves out any part from a piezoelectric strain.", "The values leave out spin–orbit coupling.", "The remaining notes are on the crystal's structure and ground state.", "The gap in r²SCAN is typically 20 to 30% too narrow, by our tests."], "values": {"static_permittivity": 11.2, "electronic_permittivity": 3.41, "ionic_permittivity": 7.8, "refractive_index": 1.85, "principal_refractive_indices": [1.688, 1.922, 1.922], "birefringence": 0.233, "reflectance_below_the_gap": 0.089, "electronic_polarisability_Å3_per_formula_unit": 14.2, "static_permittivity_tensor": [[12.2, 0, 0], [0, 12.2, 0], [0, 0, 9.28]], "electronic_permittivity_tensor": [[3.69, 0, 0], [0, 3.69, 0], [0, 0, 2.85]], "born_charges_e": [{"site": "Sr", "mean": 2.67, "tensor": [[2.48, 0, 0], [0, 2.48, 0], [0, 0, 3.05]]}, {"site": "Zr", "mean": 4.72, "tensor": [[5.66, 0, 0], [0, 5.66, 0], [0, 0, 2.84]]}, {"site": "Te", "mean": 4.82, "tensor": [[5.59, 0, 0], [0, 5.59, 0], [0, 0, 3.27]]}, {"site": "O", "mean": -2.03, "tensor": [[-1.6, 0.18, 0.44], [0.1, -2.97, -0.12], [0.48, -0.01, -1.53]]}], "infrared_active_frequencies_cm-1": [91, 128, 143, 205, 236, 285, 332, 442, 498, 513, 554, 592, 644], "permittivity_that_each_adds": [1.18, 1.31, 0.48, 0.04, 0.05, 1.73, 0.38, 1.46, 0.48, 0.24, 0.14, 0.19, 0.11], "other_optical_frequencies_cm-1": [306, 638, 688], "highest_polar_longitudinal_frequency_cm-1": 719}, "structure": {"cell": {"a": 5.414, "c": 5.272}, "sites": [["Sr", "1a", 0, 0, 0], ["Zr", "1d", "1/3", "2/3", 0.5], ["Te", "1f", "2/3", "1/3", 0.5], ["O", "6l", 0.3885, 0.0238, 0.7062]], "relaxed_in": "r²SCAN", "starting_structure": "a calculated one, made by putting other elements into a structure from the Materials Project or the Crystallography Open Database and relaxing it with the learned potential PET-OMat"}, "ground_state": {"method": "r²SCAN", "program": "dft", "energy_above_hull_meV_per_atom": 25, "magnetic_order": "none"}, "notes_on_the_results": {"notes": ["Of the 7.80 that the ions add to the mean permittivity, 1.73 comes from the vibration at 285 cm⁻¹ (kinetic energy 53% Zr and 40% O), 1.46 from that at 442 cm⁻¹ (88% O and 11% Te) and 1.31 from that at 128 cm⁻¹ (78% Sr). The lowest vibration that adds 0.1 or more is at 91 cm⁻¹ (34% Zr, 31% Te, 21% O and 13% Sr), and adds 1.18. The polar vibrations' mean frequency, weighted by what each adds and taken over inverse squares, is 166 cm⁻¹.", "The lowest optical vibration's kinetic energy is 34% Zr, 31% Te, 21% O and 13% Sr, and the highest one's 100% O."]}, "run_times": {"this_property": ["r²SCAN DFPT Γ-point phonons, permittivity and Born charges with their ground state (9 atoms, 81 k-points, further k-points of its own for the field's response): 53 s on 4 vCPUs (Intel Xeon Platinum 8259CL)."]}}